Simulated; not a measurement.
{"formula": "Ca2ZnSi3", "space_group": "Fmmm", "property": "surface energy and work function", "of": {"face": "(0 1 0)", "termination": "half a plane of Ca, with ZnSi3 at 2.16 Å beneath it as cut"}, "method": {"name": "r²SCAN on a slab", "program": "dft", "known_error": "In our r²SCAN tests, work functions were 0.2 eV too low on average and up to 0.7 (37 faces of 16 crystals), and five elements' mean surface energies within 21% of measurement; compounds' are untested."}, "notes": ["The surface stress is rough: in our test on one face of a metal, it went from 0.8 to 1.9 N/m with the mesh and the thickness.", "The cut leaves half of one plane on each side, and a face that ends in a whole plane can have very different values.", "The cut breaks 28.1 Ca–Si (3.20 to 3.22 Å) and 14.1 Ca–Zn (3.20 to 3.22 Å) bonds per nm², for the two new faces together.", "The slab is bare and stoichiometric. A learned potential (PET-OMat) chose its cut and starting positions, from which r²SCAN relaxed it, with its middle held. A reconstruction may have been missed, and no other thickness was tried."], "caution": "The crystal's structure or ground state is in some doubt; see the notes after the results.", "structure": {"cell": {"a": 8.11, "b": 8.718, "c": 14.036}, "sites": [["Ca", "8f", 0.25, 0.25, 0.25], ["Ca", "8h", 0, 0.2449, 0], ["Zn", "8i", 0, 0, 0.3336], ["Si", "8i", 0, 0, 0.1659], ["Si", "16n", 0.2491, 0, 0.4169]], "relaxed_in": "r²SCAN", "starting_structure": "a calculated one, made by putting other elements into a structure from the Materials Project or the Crystallography Open Database and relaxing it with the learned potential PET-OMat", "slab": {"atoms": 36, "thickness_A": 13.1, "surface_cell": {"a": 8.11, "b": 8.11, "gamma": 120.0}}}, "values": {"surface_energy_J_per_m2": 1.17, "work_function_eV": 2.73, "tensile_surface_stress_averaged_over_directions_N_per_m": 0.4, "outer_atoms_move_out_from_slab_middle_A": {"Ca": -0.16}}, "ground_state": {"method": "r²SCAN", "program": "dft", "energy_above_hull_meV_per_atom": 0, "magnetic_order": "none"}, "notes_on_the_results": {"notes": ["Another cut of this face gives 1.1 J/m², as the mean of its two sides.", "Another cut of this face gives 1.08 J/m², as the mean of its two sides.", "The remaining notes are on the crystal's structure and ground state.", "Learned potentials relaxed some other structures of this formula and put them higher, and DFT didn't calculate them, so one may still be lower."]}, "run_times": {"this_property": ["The learned potential PET-OMat, first guess at the structure, which DFT may not use (12 atoms): 8 s on 4 vCPUs (Intel Xeon).", "The learned potential PET-OMat, screening and relaxations of candidate slabs, 3 runs (at most 112 atoms): from 50 s (1 face) to 4.9 min (13 faces) on 16 vCPUs (AMD EPYC), summing to 6.8 min.", "r²SCAN relaxation in a fixed cell, 8 runs (cell with vacuum): from 39 s (48 atoms, 25 k-points, 4 steps) to 87 s (48 atoms, 25 k-points, 6 steps) on 16 vCPUs (Intel Xeon), summing to 8.8 min.", "r²SCAN single point, 11 runs: from 18 s (12 atoms, 10×10×10 k-mesh) to 92 s (48 atoms, 49 k-points, cell with vacuum) on 16 vCPUs, summing to 8.8 min.", "r²SCAN single point (12 atoms, 840 k-points): 2.3 min on 4 vCPUs (Intel Xeon).", "Together these used 6.7 vCPU-hours.", "These runs were for 8 cuts of its faces together."]}}